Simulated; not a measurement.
{"formula": "LaTiSbO6", "space_group": "P-31c", "property": "large polarons", "method": {"name": "r²SCAN, by Fröhlich's model and Feynman's solution of it, from the band masses, the Born charges and the vibrations at Γ", "program": "dft", "known_error": "In our tests on six simple semiconductors and halides, the electrons' coupling lay within 20% of the value that follows from measurements in five (listed by Devreese, arXiv:cond-mat/0004497) and was half of it in CuCl (whose measured phonon we took from memory), and holes, edges of d or f bands and compounds of Pb, Bi or Po weren't tested."}, "notes": ["Spin–orbit coupling is left out. Where an edge is made of the levels of Sb, other than s levels, it can change that carrier's mass severalfold, and the other values change with the mass.", "Masses are in electron masses, at the polar phonons' energy from each band edge, and α is the Fröhlich coupling. The model leaves out short-range forces, which can trap a carrier whatever its α.", "Here k is in the reciprocal vectors of the cell that is given.", "The remaining notes are on the crystal's structure and ground state.", "In a wide-gap oxide of Ti, V, Nb, Ta, Mo or W, the gap in r²SCAN is typically 0 to 15% below the measured edge of absorption, by our tests."], "caution": "The crystal's structure or ground state is in some doubt; see the notes after the results.", "values": {"electron_frohlich_coupling": 4.49, "electron_polaron_binding_meV": 300, "electron_polaron_mass_m_e": null, "hole_frohlich_coupling": null, "hole_polaron_binding_meV": null, "hole_polaron_mass_m_e": null, "mean_longitudinal_polar_phonon_meV": 65}, "structure": {"cell": {"a": 5.226, "c": 10.372}, "sites": [["La", "2b", 0, 0, 0], ["Ti", "2c", "1/3", "2/3", 0.25], ["Sb", "2d", "2/3", "1/3", 0.25], ["O", "12i", 0.002, 0.3754, 0.1445]], "relaxed_in": "r²SCAN", "starting_structure": "a calculated one from the Alexandria database"}, "ground_state": {"method": "r²SCAN", "program": "dft", "energy_above_hull_meV_per_atom": 8, "magnetic_order": "none"}, "notes_on_the_results": {"notes": ["ε∞ is 4.24 and ε₀ is 21.9, and 1/ε∞ − 1/ε₀, as a mean over directions, is 0.190. The longitudinal polar modes that screen most lie between 20 and 89 meV. One mean stands for them only roughly.", "Electrons, at Γ: the conductivity mass is 1.5, and α uses ⟨√m⟩² = 2.3, over 2 bands. Summed over the polar modes, α is 4.49, and with a mean phonon of 63 meV the length √(ħ/2mω) is 5.2 Å. The polaron is bound by 300 meV, and its mass is 10. With the band's anisotropy, the coupling is taken to add to the polaron's mass as α = 5.96 would in a round band. The bands' mixing, which is left out, would make the polaron heavier. By direction and band, the masses run from about 0.94 to 73 or more, so one mass stands for them only roughly. The polaron's mass counts as no value, since at so strong a coupling it rises steeply with any error in α, and the carrier may trap itself.", "Holes, at a point near k = (0.42, 0, 0): the conductivity mass is 6.2, and α uses ⟨√m⟩² = 11. Summed over the polar modes, α is 9.43, and with a mean phonon of 65 meV the length √(ħ/2mω) is 2.3 Å. The polaron is bound by 801 meV, and its mass is 440. The polaron's binding and mass are unsure, since so strongly coupled a carrier may well trap itself and hop, which a large polaron's model doesn't describe. None of these numbers for the holes counts as a value, since their band is so far from a parabola that the fitted conductivity mass may be far too light, and since in r²SCAN another valley at a point near k = (0.53, −0.22, 0.49), or a flat stretch of the band, lies within 0.05 eV of their edge, and the model leaves that out.", "The remaining notes are on the crystal's structure and ground state.", "The crystal lies 8 meV per atom above another structure of this formula, one built by analogy with a form of LaTiTaO₆, in space group Pna2_1."]}, "run_times": {"this_property": ["r²SCAN DFPT Γ-point phonons, permittivity and Born charges with their ground state (18 atoms, 48 k-points, further k-points of its own for the field's response): 91 s on 16 vCPUs (Intel Xeon).", "r²SCAN single point with band energies, 2 runs (18 atoms, 48 k-points): 8 s (bands at 56 k-points) and 12 s (bands at 204 k-points) on 16 vCPUs (AMD EPYC).", "r²SCAN single point with band energies, 3 runs (18 atoms, 48 k-points): from 12 s (bands at 1 k-point) to 24 s (bands at 21 k-points) on 4 vCPUs (Intel Xeon), summing to 58 s.", "Together these used 33 vCPU-minutes."]}}